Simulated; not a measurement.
{"formula": "SrCuO2", "space_group": "P4/mmm", "property": "band gap", "method": {"name": "HSE06, without phonons or spin–orbit coupling", "program": "dft", "known_error": "In our tests on nine magnetic oxides of copper, HSE06's gap was always wider than the measured one, by 1.4 eV on average."}, "notes": ["Whether the gap is direct is judged in the zone of the magnetic cell, which is 4 times as large as the crystal's primitive cell and folds its bands.", "The remaining notes are on the crystal's structure and ground state.", "Without a U, r²SCAN can turn an insulating oxide or halide with moments into a metal.", "r²SCAN can give a metal moments that are too large, or that the real one lacks, and can choose the wrong order."], "values": {"band_gap_eV": 2.06, "gap_type": "indirect", "least_direct_gap_eV": 2.83, "sizes_of_the_largest_moments_within_atomic_spheres_μB": {"Cu": 0.64}}, "measured": ["Measured on SrCuO2 (Cmcm): band gap 1.42 eV (single crystal, 300 K, polarized absorption).", "Measured on SrCuO2 (Cmcm): optical gap 1.42 eV (roughly, for light polarised along the Cu–O chains, at 300 K, by optical absorption and photoreflectance, on a single crystal).", "Measured on SrCuO2 (phase not stated): optical gap 1.8 eV (charge-transfer gap)."], "structure": {"cell": {"a": 3.907, "c": 3.448}, "sites": [["Sr", "1a", 0, 0, 0], ["Cu", "1d", 0.5, 0.5, 0.5], ["O", "2e", 0, 0.5, 0.5]], "relaxed_in": "r²SCAN", "starting_structure": "a calculated one from the Open Quantum Materials Database"}, "ground_state": {"method": "r²SCAN", "program": "dft", "energy_above_hull_meV_per_atom": 9, "band_gap_eV": 0.0, "magnetic_order": "antiferromagnetic"}, "notes_on_the_results": {"notes": ["The structure was relaxed as a metal's, since r²SCAN leaves it no gap.", "The remaining notes are on the crystal's structure and ground state.", "The crystal lies 9 meV per atom above another structure of this formula, one from the Materials Project in space group Cmcm."]}, "run_times": {"this_property": ["HSE06 single point with band energies, 2 runs (16 atoms, 75 k-points, spin-polarised): 6.1 min (bands at 4 k-points) and 6.2 min (bands at 3 k-points) on 16 vCPUs (AMD EPYC)."]}}